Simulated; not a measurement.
{"series": "Sc(MeCp)3* → Sc(MeCp)2* + (MeCp)* (MeCp is methylcyclopentadienyl, C6H7), on the clean faces of conductors", "what_changes": "the face", "about": "These values are gathered from the members' own records, and the series may have further members that aren't given here. A pair of members is compared in the methods that have both. The methods disagree on it if two put it in opposite orders, each by more than any stated margin, and it's otherwise too close to tell if one is within that margin. Signs are counted likewise. A percentage is null where the mean size is within the margin. Agreement between methods doesn't show that they're right.", "quantities": [{"quantity": "the reaction's energy, in eV", "methods_and_checks": ["Plane-wave PAW DFT. rev-vdW-DF2 made the structures and vibrations, from starts that learned potentials proposed, and r²SCAN+rVV10, optB88-vdW and RPBE are single points on those structures. optB88-vdW is close kin to rev-vdW-DF2, so their agreement shows little, and RPBE has no dispersion, so it binds large fragments too weakly. A star marks what is adsorbed. Each fragment is alone in its cell on a clean face, where a film that grows is crowded and rough. Energies are electronic, with no zero-point energy unless they say so. Against 9 binding energies of H, O and small molecules on Ru, Rh and Ir, derived from measurements, the mean absolute error was 0.33 eV (29% of the mean size) in rev-vdW-DF2, 0.49 (43%) in r²SCAN+rVV10, 0.33 (29%) in optB88-vdW and 0.29 (25%) in RPBE. In rev-vdW-DF2, all of them were too strong. RPBE's error is mostly that of NH₃ and two alkanes, which it binds too weakly or not at all. In rev-vdW-DF2, 7 differences between them of over 0.2 eV (0.61 on average) were 25% off, and 100% had the right sign. So rev-vdW-DF2 missed our pass mark (0.2 eV and 25%, with differences under 50% off and 85% right in sign). Trends between faces are barely tested. No measured case had a halogen, a precursor or a large ligand, or was on Mo or a compound. In all 26 whole reactions that were checked against tabulated enthalpies (of metal halides, carbonyls and RuO₄), all four methods put the way from the gaseous precursor to the film too far uphill, by a mean 1.6 to 1.9 eV a molecule (47% to 57% of the mean size). Their spread doesn't show this error, and how it's shared among the steps is unknown."], "members": [{"member": "Al₃Sc(111)", "note": "Sc(MeCp)3* is taken as it lands from the gas, with no full bond from its Sc to the slab. A form with one may be much lower, and may be the one in which it lands on another face.", "rev-vdW-DF2": -0.78, "r²SCAN+rVV10": -0.76, "optB88-vdW": -0.67, "RPBE": -0.15}, {"member": "ScSi(010)", "note": "Sc(MeCp)3* is taken as it lands from the gas, with no full bond from its Sc to the slab. A form with one may be much lower, and may be the one in which it lands on another face. ", "rev-vdW-DF2": -1.51, "r²SCAN+rVV10": -1.46, "optB88-vdW": -1.44, "RPBE": -1.2}]}, {"quantity": "the barrier, as the rise from the reactants to the highest of them, the top and the products, in eV"}]}